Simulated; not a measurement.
{"formula": "MnIn2SnCl6", "space_group": "R-3", "property": "effective masses", "method": {"name": "r²SCAN+U+rVV10 without spin–orbit coupling or phonons, as the bare bands' conductivity masses, averaged over each edge's carriers at 300 K", "program": "The DFT code and BoltzTraP2 26.3.1", "known_error": "We have no test on magnets, whose masses depend strongly on the functional and the U."}, "notes": ["A carrier's mass is the harmonic mean over directions.", "The distance to the next band is the least at one k-point, among the states within 0.1 eV of the edge.", "The masses are averaged over magnetic domains.", "Spin–orbit coupling on its heavy atoms can change the masses markedly.", "The moments are held in their order, which a real crystal may have lost at 300 K. Another order, even of nearly the same energy, can halve or double a heavy mass.", "These masses can depend strongly on the U, and with the same U two codes differed by a quarter in one of our tests. Real carriers in such a crystal may hop as small polarons, which are left out.", "The remaining notes are on the crystal's structure and ground state.", "In our tests on five chlorides and bromides, the gap in r²SCAN with a U was up to 1.5 eV too narrow.", "r²SCAN+U+rVV10 can choose the wrong magnetic order, or give one to a crystal that really has none."], "structure": {"cell": {"a": 7.529, "c": 17.043}, "sites": [["Mn", "3a", 0, 0, 0], ["In", "6c", 0, 0, 0.2334], ["Sn", "3b", 0, 0, 0.5], ["Cl", "18f", 0.0319, 0.4383, 0.7526]], "relaxed_in": "r²SCAN+U+rVV10 (U = 1.7 eV on Mn)", "starting_structure": "a calculated one from the Alexandria database"}, "values": {"electron_mass_mₑ": 0.75, "electron_masses_by_direction_mₑ": {"in the ab plane": 0.92, "along c": 0.55}, "electron_density_of_states_mass_mₑ": 0.74, "effective_density_of_conduction_states_at_300_K_per_cm3": 1.6e+19, "distance_to_the_next_conduction_band_of_its_spin_eV": 0.39, "hole_mass_mₑ": 1.5, "hole_masses_by_direction_mₑ": {"in the ab plane": 1.3, "along c": 1.9}, "hole_density_of_states_mass_mₑ": 1.9, "effective_density_of_valence_states_at_300_K_per_cm3": 6.6e+19, "distance_to_the_next_valence_band_of_its_spin_eV": 0.2}, "ground_state": {"method": "r²SCAN+U+rVV10", "program": "dft", "energy_above_hull_meV_per_atom": 65, "magnetic_order": "antiferromagnetic"}, "notes_on_the_results": {"notes": ["The magnetic cell is twice as large as the crystal's primitive cell. That folds the bands, so the next band can be the same one, brought from another wavevector."]}, "run_times": {"this_property": ["r²SCAN+U+rVV10 single point with band energies, 6 runs (20 atoms, 108 k-points, spin-polarised): from 67 s (bands at 79 k-points) to 3.0 min (bands at 288 k-points) on 16 vCPUs, summing to 10 min.", "BoltzTraP2, band interpolation and Boltzmann transport (20 atoms, 12 bands, 649 irreducible k-points): 28 s on 4 vCPUs (AMD EPYC).", "Together these used 2.8 vCPU-hours."]}}